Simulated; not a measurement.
{"fragment": "CHCCHCCO", "formula": "C5H2O", "face": "Rh(100)", "about": "Part of a network of reactions for the thermal atomic layer deposition of Rh on itself. The slab was cut from the crystal at rev-vdW-DF2's lattice (a = 3.811 Å), and is 7.6 Å thick, with its lowest 60% of atoms held. In rev-vdW-DF2 its surface energy is 14% above that of the lowest face that was tried, (111). In rev-vdW-DF2's tests of this slab with Cl, CO and an adatom, a finer k-mesh than the energies' moved an energy of adsorption by up to 0.01 eV (0.6%), a wider cell (where the site was the same) by 0.007 eV (0.4%), and more held layers by 0.02 eV (1.1%), where the percentages are of those energies' mean size.", "method": "Plane-wave PAW DFT. rev-vdW-DF2 made the structures and vibrations, from starts that learned potentials proposed, and r²SCAN+rVV10, optB88-vdW and RPBE are single points on those structures. optB88-vdW is close kin to rev-vdW-DF2, so their agreement shows little, and RPBE has no dispersion, so it binds large fragments too weakly. A star marks what is adsorbed. Each fragment is alone in its cell on a clean face, where a film that grows is crowded and rough. Energies are electronic, with no zero-point energy unless they say so. The slab is Rh80, with its lowest 48 atoms held, in a cell of 1.16 nm² by 25 Å, with a dipole correction. Its k-mesh is 2×2 shifted for structures and 3×3 for energies, which are extrapolated from a Gaussian smearing of 0.2 eV. Each energy had a search for lower electronic states. rev-vdW-DF2's also tested for a magnet, and the other methods have spin only where it found one. Free molecules and solids were relaxed in rev-vdW-DF2 too, in cells and meshes of their own, and each method has one cutoff for them and the slab. Atoms count as bonded within 1.22 times the sum of their covalent radii plus 0.1 Å, and hollows of different stacking aren't told apart. Wavenumbers are with the slab held still, so by the reduced mass the stretch of a bond to one of its atoms is too low, by up to about half where that atom is much the lighter.", "search": "The learned potential PET-MAD relaxed 112 starts, which were made by docking it at random sites. It then tried 96 changes to the lowest. Another learned potential relaxed 144 more starts. DFT relaxed 4 of the proposed structures.", "known_errors": ["Against 9 binding energies of H, O and small molecules on Ru, Rh and Ir, derived from measurements, the mean absolute error was 0.33 eV (29% of the mean size) in rev-vdW-DF2, 0.49 (43%) in r²SCAN+rVV10, 0.33 (29%) in optB88-vdW and 0.29 (25%) in RPBE. In rev-vdW-DF2, all of them were too strong. RPBE's error is mostly that of NH₃ and two alkanes, which it binds too weakly or not at all. In rev-vdW-DF2, 7 differences between them of over 0.2 eV (0.61 on average) were 25% off, and 100% had the right sign. So rev-vdW-DF2 missed our pass mark (0.2 eV and 25%, with differences under 50% off and 85% right in sign). Trends between faces are barely tested. No measured case had a halogen, a precursor or a large ligand, or was on Mo or a compound.", "A random 75 early fragments were searched again, about three times as hard and from another seed. In rev-vdW-DF2 that found a state over 0.1 eV lower (3% of a mean formation energy) in 6 of them, by at most 0.8 eV. The larger ones among them had had about 50 to 65 starts on PET-MAD, where later ones have 112."], "first_starts_that_became_something_else_on_PET-MAD": {"CCCHCCO* + H*": 3, "cyclo[C(CO)CHCCH]*": 2, "CHCCCCO* + H*": 2}, "adsorption_energy_eV": {"reaction": "CHCCHCCO(g) → CHCCHCCO*", "rev-vdW-DF2": -5.87, "r²SCAN+rVV10": -6.51, "optB88-vdW": -5.6, "RPBE": -4.26, "range": "2.25 eV, 40% of their mean size (0.91 eV without RPBE)", "signs": "agree"}, "formation_energy_eV": {"reaction": "5 CH4(g) + H2O(g) → CHCCHCCO* + 10 H2(g)", "rev-vdW-DF2": 5.2, "r²SCAN+rVV10": 5.75, "optB88-vdW": 5.27, "RPBE": 7.1, "range": "1.90 eV, 33% of their mean size (0.55 eV without RPBE)", "signs": "agree"}, "desorption": {"about": "Whole, by detailed balance with an ideal gas, assuming that every collision sticks with no barrier, on 15 sites a nm². It may react sooner. The adsorbate's atoms vibrate harmonically on a rigid slab, with imaginary modes and those under 50 cm⁻¹ raised to that, which understates the entropy of what is loosely bound.", "°C": [200, 300, 400], "rev-vdW-DF2_zero_point_change_on_adsorbing_eV": 0.03, "free_energy_of_adsorption_at_10_Pa_eV": {"rev-vdW-DF2": [-4.33, -4.0, -3.68], "r²SCAN+rVV10": [-4.97, -4.65, -4.33], "optB88-vdW": [-4.06, -3.73, -3.41], "RPBE": [-2.72, -2.39, -2.07]}, "log10_rate_constant_per_s": {"rev-vdW-DF2": [-42.1, -31.3, -23.7], "r²SCAN+rVV10": [-49.0, -36.9, -28.5], "optB88-vdW": [-39.3, -28.9, -21.7], "RPBE": [-25.0, -17.1, -11.6], "range": [24.0, 19.8, 16.9], "range_without_RPBE": [9.7, 8.0, 6.8]}}, "in_rev-vdW-DF2": {"bonded": "C to 2 Rh (×3); C to 1 Rh (×2)", "bonds_to_the_slab_Å": {"C1–Rh(s)": [2.08, 2.09], "C3–Rh(s)": [1.99, 2.11], "C4–Rh(s)": [2.23], "C6–Rh(s)": [2.07, 2.14], "C7–Rh(s)": [2.04]}, "own_bonds_Å": {"C1–H2": 1.1, "C1–C3": 1.42, "C3–C4": 1.43, "C4–H5": 1.1, "C4–C6": 1.46, "C6–C7": 1.42, "C7–O8": 1.19}, "bader_charge_e": -0.64, "bader_charges_e": {"C1": -0.21, "H2": 0.08, "C3": -0.21, "C4": -0.03, "H5": 0.07, "C6": -0.15, "C7": 0.87, "O8": -1.06}, "work_function_eV": {"clean": 5.37, "with_it": 5.24}, "d_band_centre_of_the_bonded_atoms_when_clean_eV": -1.69, "largest_move_of_a_slab_atom_Å": 0.18, "wavenumbers_cm-1": "69 126 209 285 328 340 394 423 434 449 488 539 593 686 814 901 983 1030 1137 1244 1382 1806 2965 2996", "poses_and_their_eV_above_it_on_the_structures_mesh": [["C to 2 Rh (×3); C to 1 Rh (×2)", 0.0], ["C to 2 Rh (×3); C to 1 Rh (×2)", 0.1], ["C to 2 Rh (×4); C to 1 Rh", 0.43]], "structure_Å": "C1 0.00 0.00 1.51; H2 -0.51 -0.03 2.48; C3 1.41 0.08 1.40; C4 2.57 -0.49 2.00; H5 2.50 -1.16 2.87; C6 3.90 -0.07 1.57; C7 5.08 -0.72 2.02; O8 5.90 -0.91 2.87; Rh(s) -0.77 1.30 0.08; Rh(s) -0.72 -1.36 0.10; Rh(s) 1.89 1.41 -0.01; Rh(s) 1.99 -1.47 0.09; Rh(s) 4.55 1.29 0.14; Rh(s) 4.72 -1.44 0.14"}, "run_times": ["a search for a fragment's poses with the learned potential PET-MAD (88 atoms): 732 s on 16 vCPUs (AMD EPYC).", "relaxations with a learned potential, and not DFT (88 atoms): 32 s on one shared H100.", "rev-vdW-DF2 relaxation of a slab, 5 runs (80 to 88 atoms): 67 to 270 s each on 16 vCPUs (AMD EPYC, Intel Xeon).", "rev-vdW-DF2 single point on a slab, with a search for lower electronic states, 3 runs (80 to 88 atoms): 36 to 509 s each on 16 vCPUs (AMD EPYC).", "r²SCAN+rVV10 single point on a slab, with a search for lower electronic states, 2 runs (80 to 88 atoms): 157 to 658 s each on 16 vCPUs (AMD EPYC, Intel Xeon).", "optB88-vdW single point on a slab, with a search for lower electronic states, 2 runs (80 to 88 atoms): 72 to 129 s each on 16 vCPUs (AMD EPYC, Intel Xeon).", "RPBE single point on a slab, with a search for lower electronic states, 2 runs (80 to 88 atoms): 153 to 220 s each on 16 vCPUs (Intel Xeon).", "rev-vdW-DF2 force constants of an adsorbate by finite differences in the DFT code, 2 runs (88 atoms): 1,060 to 1,633 s each on 16 vCPUs (Intel Xeon)."]}